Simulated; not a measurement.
{"material": "amorphous Al₅₃La₄₇ oxide", "family": "amorphous high-κ oxides", "design": {"base": "Al", "second": "La", "second_percent": 47, "third": null, "third_percent": 0, "fourth": null, "fourth_percent": 0, "nitrogen": 0}, "nominal_atomic_percent": {"Al": 21.2, "La": 18.8, "O": 60.0}, "method": "One cell of this glass, which learned potentials quenched from the melt and DFT then relaxed. One cell's values scatter about the glass's. Springs kept the hot anions from pairing. So fast a quench leaves more disorder than a real glass has, and the composition may really crystallise or unmix. VASP then calculated the cells in r²SCAN+rVV10 at one k-point, without spin. A cell counts as relaxed if no force is over 0.15 eV/Å. A learned potential proposes how the ions follow a strain or a field, and directions in which it slides are pinned. That can leave one cell's modulus a fifth too high. The moduli are Voigt's averages, an upper bound. Neighbours are counted within 1.32 times the cation's usual distance to its three nearest anions, and their means are over the cations. The mean bond length averages each kind of bond's median. The formation energy is from the elements' crystals and molecules, whose runs had their own cutoff and k-meshes, with no correction. The electrons' responses are plain r²SCAN's. The spectrum is of independent electrons on a finer mesh, with the empty bands raised by HSE06's shift. Tauc's line is fitted where α is 30,000 to 200,000 per cm, and no gap is given where it ends well below the cells' lowest transitions. The index is at 633 nm, from ε∞ in a finite field, with that spectrum's dispersion.", "check_against_measurements": {"summary": "Against measurements on dense films and bulk glasses of oxides and oxynitrides, this method's mean error, and its root-mean-square error in a change, were: density 1% low and 5% (45 cases); Young's modulus 18% low and 21% (29 cases); index 1% high and 3% (34 cases); dielectric constant κ 3% low and 37% (76 cases); Tauc gap 13% low and 23% (31 cases, and 1 with no value). Over amorphous materials of all sorts, they were 1% high and 2% for 50 bond lengths, and 1% high and 13% for 53 coordination numbers. No formation energy or thermal conductivity was compared.", "properties": {"density": {"bar": "met", "least_change_taken_as_resolved": "12%"}, "Young's modulus": {"bar": "missed, with an error in a change of 21% (23% among films), against a bar of 11% and 64% for predicting no change", "least_change_taken_as_resolved": "26%"}, "refractive index": {"bar": "missed, with an error in a change of 4.1% among films, against a bar of 3.5% and 19% for predicting no change", "least_change_taken_as_resolved": "7%"}, "dielectric constant κ": {"bar": "missed, with an error in a change of 37% (45% among films), against a bar of 15% and 90% for predicting no change", "least_change_taken_as_resolved": "57%"}, "Tauc gap": {"bar": "missed, with an error in a change of 23%, against a bar of 9% and 39% for predicting no change", "least_change_taken_as_resolved": "26%"}, "mean bond length": {"bar": "missed, with an error in a change of 2.7% among films, against a bar of 2% and 22% for predicting no change", "least_change_taken_as_resolved": "4%"}, "mean coordination number": {"bar": "missed, with an error in a change of 13% (15% among films), against a bar of 10% and 69% for predicting no change", "least_change_taken_as_resolved": "17%"}}}, "atoms_in_the_cell": {"Al": 21, "La": 19, "O": 60}, "density_g_per_cm3": 4.868, "youngs_modulus_gpa": 85.792, "mean_coordination": 5.325, "mean_bond_length_angstrom": 2.205, "formation_energy_ev_per_atom": -3.505, "bulk_modulus_gpa": 78.9, "shear_modulus_gpa": 32.527, "failures": [], "structure_from_the_learned_potential": {"cubic_cell_side_angstrom": 11.242, "positions_angstrom": {"Al": [[5.064, 0.005, 10.406], [4.812, 8.628, 9.128], [1.615, 8.19, 7.985], [10.973, 9.977, 5.893], [10.813, 4.823, 0.359], [5.41, 3.978, 0.9], [9.825, 1.461, 5.192], [5.2, 1.16, 1.844], [1.916, 6.45, 3.612], [7.175, 1.821, 9.244], [7.528, 6.994, 8.703], [0.522, 5.887, 6.429], [2.489, 1.451, 3.213], [4.297, 8.04, 3.777], [10.319, 7.475, 10.165], [5.939, 4.721, 9.151], [4.287, 2.28, 8.292], [1.877, 9.421, 3.904], [9.891, 2.136, 10.727], [2.624, 4.995, 0.902], [9.039, 7.532, 6.165]], "La": [[2.212, 1.919, 10.868], [7.617, 10.33, 7.46], [11.223, 11.153, 1.992], [8.368, 9.903, 11.233], [9.61, 4.152, 8.107], [3.832, 10.81, 6.654], [2.582, 8.796, 0.415], [7.262, 9.828, 3.9], [5.773, 7.135, 0.707], [5.077, 6.803, 6.497], [2.395, 5.361, 9.091], [7.309, 5.642, 3.676], [10.092, 7.801, 2.591], [6.539, 2.102, 5.612], [0.181, 10.799, 9.082], [8.241, 1.758, 2.307], [0.136, 3.699, 3.23], [4.027, 4.097, 4.039], [1.3, 2.317, 6.845]], "O": [[1.999, 2.61, 4.489], [4.557, 5.3, 8.22], [10.407, 1.607, 3.502], [1.922, 6.75, 7.072], [10.417, 8.527, 0.363], [2.22, 5.038, 2.599], [2.853, 3.101, 8.861], [3.715, 3.658, 0.628], [6.003, 4.986, 10.87], [5.416, 5.136, 2.266], [8.669, 7.845, 9.661], [9.62, 0.667, 0.401], [4.282, 8.399, 2.08], [4.191, 0.658, 0.521], [0.715, 5.77, 4.692], [7.671, 7.46, 1.846], [10.838, 0.443, 6.208], [0.695, 4.509, 7.534], [10.706, 5.643, 1.908], [4.231, 2.08, 6.547], [8.527, 2.737, 9.818], [6.769, 0.371, 10.188], [2.162, 10.977, 3.174], [10.072, 3.283, 0.829], [10.137, 6.383, 6.887], [8.289, 0.71, 4.793], [6.213, 2.503, 1.28], [10.102, 3.009, 6.002], [1.606, 7.997, 2.802], [6.473, 0.053, 2.316], [4.367, 0.639, 8.947], [10.333, 5.697, 10.17], [7.493, 7.567, 7.035], [9.17, 10.547, 9.153], [3.096, 6.48, 0.095], [7.521, 1.425, 7.572], [9.099, 10.066, 2.392], [1.0, 9.435, 6.97], [3.332, 9.129, 4.826], [8.834, 7.201, 4.482], [7.483, 5.252, 8.463], [1.439, 1.986, 1.896], [5.944, 11.05, 5.614], [11.214, 2.023, 9.583], [7.687, 3.365, 3.799], [5.95, 7.336, 9.413], [3.514, 6.519, 4.354], [4.894, 9.489, 10.646], [1.261, 4.404, 11.206], [1.363, 10.779, 11.199], [0.168, 9.569, 4.259], [3.109, 8.338, 8.918], [9.408, 9.256, 6.219], [5.793, 2.951, 8.987], [4.223, 1.793, 3.169], [0.497, 8.058, 9.312], [5.72, 4.909, 5.341], [5.898, 7.839, 4.441], [1.938, 0.532, 7.918], [5.346, 9.336, 7.657]]}}, "structure_relaxed_by_dft": {"cubic_cell_side_angstrom": 11.243, "positions_angstrom": {"Al": [[5.077, 11.239, 10.408], [4.814, 8.635, 9.123], [1.613, 8.19, 7.985], [10.948, 9.97, 5.873], [10.799, 4.823, 0.356], [5.407, 3.99, 0.899], [9.817, 1.464, 5.192], [5.197, 1.164, 1.841], [1.912, 6.453, 3.622], [7.173, 1.82, 9.239], [7.534, 6.995, 8.71], [0.528, 5.892, 6.445], [2.493, 1.462, 3.228], [4.298, 8.03, 3.792], [10.318, 7.477, 10.165], [5.947, 4.718, 9.167], [4.292, 2.275, 8.294], [1.874, 9.42, 3.918], [9.901, 2.12, 10.708], [2.62, 5.009, 0.911], [9.037, 7.524, 6.156]], "La": [[2.212, 1.915, 10.88], [7.625, 10.339, 7.441], [11.228, 11.158, 2.005], [8.363, 9.891, 0.023], [9.609, 4.144, 8.09], [3.848, 10.803, 6.648], [2.589, 8.816, 0.411], [7.25, 9.821, 3.873], [5.766, 7.154, 0.697], [5.098, 6.795, 6.514], [2.394, 5.35, 9.11], [7.279, 5.651, 3.682], [10.091, 7.802, 2.589], [6.523, 2.085, 5.579], [0.172, 10.785, 9.077], [8.25, 1.762, 2.291], [0.105, 3.711, 3.254], [3.994, 4.1, 4.065], [1.299, 2.296, 6.858]], "O": [[1.991, 2.614, 4.505], [4.556, 5.294, 8.239], [10.41, 1.604, 3.507], [1.94, 6.737, 7.095], [10.431, 8.526, 0.368], [2.21, 5.048, 2.605], [2.847, 3.084, 8.858], [3.715, 3.681, 0.594], [6.043, 4.995, 10.885], [5.392, 5.14, 2.269], [8.651, 7.844, 9.702], [9.628, 0.656, 0.389], [4.297, 8.412, 2.098], [4.189, 0.651, 0.518], [0.711, 5.779, 4.705], [7.64, 7.591, 1.843], [10.828, 0.436, 6.202], [0.694, 4.5, 7.532], [10.678, 5.638, 1.912], [4.226, 2.085, 6.544], [8.546, 2.723, 9.789], [6.783, 0.371, 10.197], [2.162, 10.99, 3.224], [10.076, 3.269, 0.809], [10.151, 6.408, 6.912], [8.284, 0.708, 4.786], [6.207, 2.512, 1.284], [10.099, 3.013, 5.998], [1.616, 8.002, 2.807], [6.473, 0.055, 2.294], [4.384, 0.634, 8.949], [10.327, 5.697, 10.163], [7.502, 7.56, 7.036], [9.165, 10.526, 9.127], [3.1, 6.498, 0.103], [7.496, 1.44, 7.555], [9.108, 10.087, 2.386], [0.951, 9.397, 6.954], [3.323, 9.112, 4.846], [8.853, 7.154, 4.475], [7.484, 5.25, 8.456], [1.449, 1.997, 1.908], [5.932, 11.048, 5.582], [11.235, 2.001, 9.573], [7.806, 3.409, 3.771], [5.941, 7.33, 9.392], [3.511, 6.512, 4.378], [4.923, 9.479, 10.654], [1.254, 4.42, 11.216], [1.368, 10.78, 11.208], [0.155, 9.564, 4.238], [3.105, 8.39, 8.906], [9.371, 9.258, 6.162], [5.791, 2.949, 9.006], [4.23, 1.807, 3.173], [0.507, 8.06, 9.327], [5.732, 4.862, 5.337], [5.898, 7.829, 4.463], [1.952, 0.486, 7.891], [5.37, 9.336, 7.654]]}}, "run_times": ["melt and quench on the learned potential PET-MAD-S 1.6 (with VASP's single points, to correct its pressure), 6 runs (100 atoms): 5,650 to 7,904 s each on 4 vCPUs (AMD EPYC).", "r²SCAN+rVV10 relaxation in VASP, 6 runs (100 atoms): 570 to 964 s each on 16 vCPUs (AMD EPYC).", "r²SCAN response to a field in VASP, 4 runs (100 atoms): 1,645 to 2,413 s each on 16 vCPUs (AMD EPYC, Intel Xeon).", "r²SCAN response to a field in VASP (again, by damped steps, as the Born charges had missed their sum rule) (100 atoms): 3,191 s on 16 vCPUs (AMD EPYC).", "r²SCAN+rVV10 force constants in VASP, 4 runs (100 atoms): 1,135 to 1,813 s each on 16 vCPUs (AMD EPYC, Intel Xeon).", "r²SCAN+rVV10 elastic constants in VASP, 6 runs (100 atoms): 1,162 to 1,896 s each on 16 vCPUs (AMD EPYC, Intel Xeon).", "HSE06 levels in VASP, 4 runs (100 atoms): 289 to 446 s each on 16 vCPUs (AMD EPYC).", "r²SCAN optical spectrum in VASP, 4 runs (100 atoms): 803 to 1,506 s each on 16 vCPUs (AMD EPYC)."]}